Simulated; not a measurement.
{"material": "amorphous Al₅₇Hf₄₃ oxynitride with 50% N", "nominal_atomic_percent": {"Al": 24.03, "Hf": 18.13, "N": 28.92, "O": 28.92}, "how_its_cells_were_made": "The learned potential PET-MAD-S 1.6 cooled 6 melts of about 100 atoms (starting temperature 4100 to 4500 K) at 90 to 290 K/ps, with its pressure corrected to DFT's, to 45% of their starting temperature, and then to 300 K in a few ps. VASP, in r²SCAN+rVV10 without spin, then relaxed each glass's atoms and volume at 0 K. Springs kept the hot anions from pairing. So fast a quench leaves more disorder than a real glass has, and the composition may really crystallise or unmix.", "cell": "Number 2 of 6. One cell's values scatter about the glass's.", "atoms_in_the_cell": {"Al": 23, "Hf": 19, "N": 29, "O": 29}, "structure": {"method": "A learned potential's quench, last relaxed in r²SCAN+rVV10 by our DFT code.", "cubic_cell_side_angstrom": 10.574, "positions_angstrom": {"Al": [[7.92, 2.8, 6.61], [7.47, 3.3, 9.16], [7.38, 2.85, 1.43], [4.94, 2.61, 0.61], [4.6, 9.47, 9.29], [4.64, 4.33, 3.39], [5.45, 7.71, 0.85], [9.35, 5.66, 5.39], [8.77, 8.22, 3.57], [4.48, 6.55, 9.08], [5.79, 9.38, 7.1], [9.35, 7.62, 0.44], [7.93, 6.46, 7.79], [3.81, 10.18, 5.14], [3.16, 2.6, 5.52], [2.09, 10.28, 7.92], [5.9, 9.46, 2.77], [9.28, 2.02, 4.39], [7.91, 9.31, 9.05], [8.95, 8.71, 6.35], [7.47, 5.83, 10.36], [6.82, 0.38, 0.31], [1.7, 5.14, 4.48]], "Hf": [[6.05, 1.79, 3.79], [2.1, 5.25, 1.12], [2.0, 8.54, 0.11], [6.39, 7.16, 4.9], [10.47, 7.78, 8.52], [2.98, 0.62, 2.55], [2.24, 1.54, 10.26], [0.26, 2.62, 1.98], [9.84, 0.85, 8.92], [3.08, 7.62, 3.36], [3.08, 7.7, 6.78], [10.12, 4.27, 9.91], [10.26, 10.33, 1.25], [0.87, 10.3, 4.8], [9.05, 5.16, 2.54], [5.26, 4.58, 6.4], [0.24, 2.99, 6.73], [5.08, 1.59, 8.29], [2.67, 4.22, 8.47]], "N": [[2.29, 9.67, 6.22], [9.48, 6.92, 6.8], [8.15, 7.54, 9.39], [6.28, 10.22, 8.83], [10.41, 0.94, 3.14], [3.84, 5.63, 7.5], [2.33, 9.44, 3.53], [10.55, 8.87, 10.34], [9.38, 9.62, 7.87], [10.42, 1.71, 0.26], [1.14, 1.31, 8.32], [9.21, 3.78, 5.68], [6.67, 6.0, 6.55], [6.43, 2.1, 10.21], [8.21, 4.08, 0.39], [5.71, 6.25, 10.41], [1.79, 10.41, 0.95], [1.75, 3.72, 5.57], [3.47, 0.28, 9.01], [6.37, 3.14, 7.53], [5.66, 3.37, 2.17], [1.86, 8.32, 8.46], [8.25, 6.49, 4.08], [4.76, 3.1, 4.76], [8.98, 2.51, 8.23], [2.03, 7.18, 1.65], [0.15, 4.67, 1.5], [4.69, 8.16, 7.99], [4.87, 0.16, 3.57]], "O": [[5.12, 5.68, 4.41], [8.23, 6.53, 1.29], [3.92, 2.97, 9.75], [8.74, 3.13, 2.92], [10.34, 1.26, 5.71], [4.5, 8.41, 5.24], [2.23, 2.46, 1.91], [0.66, 4.49, 8.08], [9.79, 9.02, 4.83], [7.63, 1.71, 5.11], [7.16, 1.13, 2.02], [2.65, 1.15, 4.66], [4.99, 0.28, 6.46], [4.07, 8.45, 0.03], [10.4, 6.28, 10.03], [7.19, 8.67, 6.35], [8.47, 10.45, 10.4], [3.65, 2.75, 7.25], [6.29, 9.36, 1.03], [8.1, 5.01, 8.79], [2.98, 5.78, 9.9], [2.94, 4.95, 3.02], [4.17, 1.07, 0.96], [5.0, 7.84, 2.58], [0.03, 5.49, 4.04], [1.57, 3.66, 10.21], [9.47, 8.59, 2.05], [7.18, 8.91, 3.76], [2.32, 6.7, 5.04]]}}, "density": {"method": "The volume that VASP's r²SCAN+rVV10 gave after the learned potential's quench.", "known_error": "It was 4% from the measured density (root mean square) in 45 oxide glasses and dense films.", "g_per_cm3": 6.86}, "thermal_conductivity": {"method": "Calculated by the harmonic theory of Allen and Feldman, in r²SCAN+rVV10 without spin, by our plane-wave PAW DFT code. That relaxed the cell's atoms again at its volume, to 0.003 eV/Å, and found its force constants by perturbation theory, at 500 eV and Γ. They were interpolated to 4×4×4 wavevectors, with the long-ranged forces of the Born charges. A mode's diffusivity sums its couplings to the others by the heat flux, and we gave that sum's delta function a Gaussian's standard deviation of 1.4 meV, which is four spacings of the lower half of the modes. The modes have Bose–Einstein statistics, and the structure is frozen at every temperature. Anharmonicity, the long free paths of sound waves, any electrons' heat and a film's interfaces are left out.", "known_error": "It usually reads low, and it failed its check on films. For about 55 bulk oxide glasses at room temperature, it gave a median 0.8 of the measured value, and 0.65 to 1.1 for eight in ten. About a quarter of those were measured as diffusivities, which we multiplied by our own heat capacities. For 19 oxide and nitride films the median was 0.8 too, but that range was 0.5 to 1.6, and it predicted the changes between one laboratory's films no better than assuming none. In–Zn and In–Ga–Zn oxides read 0.45 to 0.75, and no oxide of Hf or Zr could be checked. Other temperatures are nearly unchecked, and the cold values can be much lower still, as Si₃N₄'s was at 100 K.", "at_300_k_w_per_m_k": 0.853, "along_x_y_and_z_at_300_k_w_per_m_k": [0.744, 0.809, 1.01], "by_temperature_w_per_m_k": {"100 K": 0.346, "150 K": 0.52, "200 K": 0.663, "250 K": 0.772, "300 K": 0.853, "400 K": 0.959, "500 K": 1.02, "600 K": 1.06}}, "dielectric_response": {"method": "Perturbation theory in r²SCAN+rVV10 by our DFT code, on a shifted 2×2×2 mesh, with the ions' part from the harmonic modes at Γ. One soft mode can dominate that part in a cell.", "known_error": "These weren't themselves checked against measurements. In 356 oxide cells both constants were a median 2% above those of a method in VASP, whose static constant erred by about 25% against measured oxides. That one was 1.6 to 1.8 times too high for five of nine films with much La or Zr, and only 0.4 to 0.6 of the four highest measured constants, those of Nb₂O₅, SrTa₂O₆, LaLuO₃ and a bismuth borate.", "electronic_dielectric_constant": 4.82, "static_dielectric_constant": 18.2, "mean_born_charges_e": {"Al": 2.82, "Hf": 4.58, "N": -2.87, "O": -2.37}}, "notes_on_the_results": {"remarks": ["1 of the 6 melts showed Bragg peaks at first, and ended amorphous only when cooled again, faster."]}, "run_times": ["r²SCAN+rVV10 relaxation, perturbation theory with a field and Allen–Feldman sums in our DFT code (100 atoms): 609 s on 16 vCPUs (AMD EPYC)."]}